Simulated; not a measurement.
{"formula": "CuZn2AlTe4", "space_group": "I-42m", "property": "point defect", "of": {"defect": "Li on Zn's site"}, "method": {"name": "r²SCAN+rVV10 supercell at one k-point, searched from several starting structures in PBEsol, corrected for its size, and set against HSE06's band edges", "program": "VASP 6.6.1, with our DFT code for the band edges and the permittivity, and pydefect 0.10.1 for the correction", "known_error": "Twenty-four acceptors' levels were 0.26 eV from measured ones on average, and mostly too deep; formation energies were 0.5 eV off for Schottky and Frenkel pairs, nearly all in halides, and a like calculation of neutral oxygen vacancies was 0.8 eV off."}, "notes": ["Charges from +1 to −1 were calculated, in a supercell of 48 atoms whose images lie 11.3 Å apart. There, at one mean-value k-point, away from Γ, VASP relaxed six defect structures with PBEsol, and then, with r²SCAN+rVV10, the best at each charge that the defect held. A relaxation stops, often at its first step in the second functional, once it is predicted to gain under 4 meV more in the first or 8 meV in the second, and that gain is counted. One that runs out of steps may have up to 50 meV left. The size correction (after Kumagai and Oba) uses a static permittivity of 10.2 to 10.3 by axis.", "Only the nearest neighbours are listed, so longer bonds may be left out.", "The remaining notes are on the crystal's structure and ground state.", "r²SCAN+rVV10 puts Cu's and Ag's filled d levels too high, so such a compound's gap is typically 0.6 to 1.1 eV too narrow, and can close.", "With spin–orbit coupling a gap in r²SCAN+rVV10 is usually too narrow, so it needn't be nearer the real one than the gap without."], "values": {"host_band_gap_eV": 2.26, "stable_charges": [0, -1], "transition_levels": [{"charges": "0/-1", "above_valence_band_eV": 0.05, "below_conduction_band_eV": 2.2, "kind": "shallow acceptor"}], "formation_energy_with_fermi_level_at_valence_band_top_eV": {"0": 0.81, "-1": 0.87}, "formation_energy_with_fermi_level_in_mid_gap_eV": -0.26, "growth_for_these_energies": {"favours_the_defect": "most", "chemical_potentials_from_elements_at_0_K_eV": {"Li": -1.85, "Zn": -1.07}, "in_equilibrium_with": ["solid ZnTe from the Materials Project", "solid CuTe from the Materials Project", "solid LiAlTe₂ from the Materials Project"]}}, "structure": {"cell": {"a": 6.049, "c": 12.053}, "sites": [["Cu", "2a", 0, 0, 0], ["Zn", "4d", 0, 0.5, 0.25], ["Al", "2b", 0, 0, 0.5], ["Te", "8i", 0.2457, 0.2457, 0.1226]], "relaxed_in": "r²SCAN+rVV10", "starting_structure": "a calculated one from the Alexandria database"}, "ground_state": {"method": "r²SCAN+rVV10", "program": "our DFT code", "energy_above_hull_meV_per_atom": 0, "magnetic_order": "none"}, "notes_on_the_results": {"notes": ["Aligned by the mean electrostatic potential, HSE06's valence-band top lies 0.41 eV below r²SCAN+rVV10's, and its conduction-band bottom 0.16 eV above r²SCAN+rVV10's, whose gap is 1.70 eV with the supercell's settings. These values leave out spin–orbit coupling, which narrows the ground state's gap by 0.18 eV. Unless it is said below, a deep level stays put while those edges move, so its depth changes by that edge's shift.", "The level (0/−1) is shallow: no deeper state of its hole was found by a search that began in PBEsol, and a hydrogen-like model with a calculated band mass of 0.42 free-electron masses binds it by roughly 0.054 eV.", "At a charge of −1, it has 4 Te at 2.65 Å, where Zn had 4 Te at 2.63 Å.", "With the Fermi level less than 1.39 eV below the conduction-band bottom its energy is below zero, so it would form until it had pushed the Fermi level back."]}, "run_times": {"this_property": ["Our DFT code, r²SCAN single point, 2 runs (8 atoms): 7 s (75 k-points) and 10 s (200 k-points) on 4 vCPUs (AMD EPYC).", "Our DFT code, r²SCAN single point with band energies, 3 runs (8 atoms, 75 k-points): from 7 s (bands at 13 k-points) to 11 s (bands at 49 k-points) on 4 vCPUs (AMD EPYC), summing to 27 s.", "Our DFT code, HSE06 single point with band energies (8 atoms, 75 k-points, bands at 4 k-points): 73 s on 16 vCPUs (AMD EPYC).", "Our DFT code, r²SCAN DFPT Γ-point phonons, permittivity and Born charges with their ground state (8 atoms, 75 k-points, 7×7×7 k-mesh for the density and further k-points of its own for the field's response): 34 s on 16 vCPUs (AMD EPYC).", "pydefect, finite-size charge corrections, 5 runs: 2 to 3 s each on 4 vCPUs (AMD EPYC), summing to 13 s.", "Its runs, timed or not, include those on the perfect crystal, and any on an element, but not those behind its hull of competing phases."]}}